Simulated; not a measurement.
{"formula": "Y6Sn2ON", "space_group": "Fm-3m", "property": "orbital make-up of the electronic states", "method": {"name": "r²SCAN, with Löwdin's projections of the states", "program": "our DFT code", "known_error": "In our tests on 61 crystals, our DFT code and VASP agreed within 0.05 eV on a centre and 1 point on a share nine times in ten, but another choice of orbitals often changes a share by 10 to 60% of itself, and typically moves a centre by 0.1 eV, or by 0.3 for an early metal's d and 0.7 for a metal's p."}, "notes": ["Our DFT code projects the states on free atoms' orbitals, made orthogonal by Löwdin's method, and our own script averages over energy, so counts and shares are approximate.", "A shell's centre is the mean energy of the middle 80% of its filled states, over all its element's atoms, and its marks are the means around their 10% and 90% points. Its count includes its share of the bonds, so a formally empty shell has one too.", "What a shell has below the lowest energy that is counted, as in the 2s bands of N, O and F, is left out, so its count can be short.", "Energies are from the Fermi level, and states are counted down to −12 eV, or −17 for Sn 5s. A shell may have gaps between its marks, so its centre is a mean and needn't be a level. Weight in a distant band can pull a mark far out, and the centre too.", "Densities of states are of both spins, and are converged to about 5%, except beside narrow peaks and in dips. Those at the Fermi level are averaged over about 0.1 eV, so beside a steep edge they take in its tail.", "The rest of the states lies in shells that aren't named, such as most elements' outer s, or in no orbital, as between the atoms. Most metals' empty p shells aren't projected on, so their neighbours' counts and shares take in part of that weight.", "The d shell of Y is wide enough to take in part of the neighbours' states, so its weight in the filled states and at the Fermi level can be too high.", "These states are calculated without spin–orbit coupling, which would split Sn 5p."], "structure": {"cell": {"a": 9.547}, "sites": [["Y", "24e", 0.2521, 0, 0], ["Sn", "8c", 0.25, 0.25, 0.25], ["O", "4a", 0, 0, 0], ["N", "4b", 0.5, 0.5, 0.5]], "relaxed_in": "r²SCAN", "starting_structure": "a calculated one from the Alexandria database"}, "values": {"filled_shells": {"Y 4d": {"electrons_per_atom": 2.0, "centre_eV": -2.57, "lower_mark_eV": -6.7, "upper_mark_eV": -0.3}, "Sn 5s": {"electrons_per_atom": 1.3, "centre_eV": -8.23, "lower_mark_eV": -8.6, "upper_mark_eV": -7.3}, "Sn 5p": {"electrons_per_atom": 3.1, "centre_eV": -2.93, "lower_mark_eV": -4.1, "upper_mark_eV": -2.2}, "O 2p": {"electrons_per_atom": 4.9, "centre_eV": -6.6, "lower_mark_eV": -6.8, "upper_mark_eV": -5.2}, "N 2p": {"electrons_per_atom": 4.1, "centre_eV": -4.47, "lower_mark_eV": -5.1, "upper_mark_eV": -3.8}}, "states_at_the_fermi_level_per_eV_per_atom": 0.65, "mean_states_per_eV_per_atom_in_ranges_from_the_fermi_level": {"−1.5 to 0 eV": 0.33, "−0.3 to 0 eV": 0.51, "0 to 0.3 eV": 0.9, "0 to 1.5 eV": 0.97}, "shares_at_the_fermi_level_percent": {"Y 4d": 82, "Sn 5p": 7, "N 2p": 2, "O 2p": 1, "Sn 5s": 1, "the rest": 7}, "states_at_the_fermi_level_per_eV_per_atom_of_its_element": {"Y 4d": 0.89, "Sn 5s": 0.025, "Sn 5p": 0.21, "O 2p": 0.08, "N 2p": 0.13}}, "ground_state": {"method": "r²SCAN", "program": "our DFT code", "energy_above_hull_meV_per_atom": 113, "magnetic_order": "none"}, "notes_on_the_results": {"notes": ["Within 1.5 eV of the Fermi level the density of states, per eV and atom and averaged over about 0.1 eV, is highest (1.56) at +0.95 eV. It stays above half of that from +0.08 to +1.13 eV. Within 1.5 eV of the Fermi level it is lowest (0.028) at the lower end of that range."]}, "run_times": {"this_property": ["Our DFT code, r²SCAN single point with density of states (10 atoms, 7×7×7 k-mesh, 12×12×12 k-mesh for the density of states): 28 s on 4 vCPUs (AMD EPYC)."]}}